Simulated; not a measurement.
{"formula": "NaNbO2", "space_group": "P6_3/mmc", "property": "band gap", "method": {"name": "HSE06, without phonons or spin–orbit coupling, but for the values that name the coupling", "program": "dft", "known_error": "In our tests on 25 oxides of early transition metals to which it gave 2 to 4 eV, HSE06 missed the measured gap, mostly an edge of absorption, by 0.4 eV on average, and was usually too wide."}, "notes": ["HSE06's band edges were sought on its k-mesh, at points where the ground state's bands lie at or near their edges, and where its own levels pointed to a narrower gap. So a place that symmetry doesn't fix is usually taken from those bands, and is only rough.", "Coordinates of k are in the reciprocal axes of the conventional cell."], "structure": {"cell": {"a": 2.957, "c": 11.507}, "sites": [["Na", "2a", 0, 0, 0], ["Nb", "2c", "1/3", "2/3", 0.25], ["O", "4f", "1/3", "2/3", 0.6367]], "relaxed_in": "r²SCAN", "starting_structure": "a measured one from the Crystallography Open Database"}, "values": {"band_gap_eV": 2.27, "gap_type": "indirect", "valence_top_at": "Γ", "conduction_bottom_at": "near k = (0.08, 0.08, 0)", "least_direct_gap_eV": 2.41, "least_direct_gap_at": "Γ", "band_gap_with_spin_orbit_eV": 2.26}, "ground_state": {"method": "r²SCAN", "program": "dft", "energy_above_hull_meV_per_atom": 0, "band_gap_eV": 1.72, "magnetic_order": "none"}, "notes_on_the_results": {"notes": ["The gap with spin–orbit coupling is HSE06's, less the 0.01 eV that the coupling takes from the gap in r²SCAN on this structure."]}, "run_times": {"this_property": ["HSE06 single point with band energies (8 atoms, 128 k-points, bands at 3 k-points): 9 s on 16 vCPUs (AMD EPYC).", "r²SCAN+SOC single point with band energies (8 atoms, 128 k-points, with a search for the band edges over many further k-points): 6 s on 16 vCPUs (AMD EPYC).", "Together these used 4.0 vCPU-minutes.", "Of these, the runs added for a study of the band edges with spin–orbit coupling (methods run: r²SCAN+SOC) used 96 vCPU-seconds.", "A calculation may also rest on runs that weren't added for it."]}}